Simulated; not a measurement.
{"film": "RuSi", "face": "CsCl-type RuSi(110)", "precursor": "Ru(acac)2(CO)2", "co_reactants": ["SiH3Cl"], "abbreviations": {"Hacac": "acetylacetone (enol), C5H8O2", "acac": "acetylacetonate, C5H7O2"}, "about": "A calculated cycle of thermal atomic layer deposition (ALD), in growth on one face of the film itself, so it says nothing of nucleation on another material. Its values are calculated, and use a measurement only where they say so. The precursor and the process may never have been tried, and volatility wasn't calculated. * marks an adsorbed species, (g) a gas and (s) a solid. Formulas show which atoms are joined, and no multiple bonds.", "caveat": "In rev-vdW-DF2's tests of this slab with Cl, CO and an adatom, a finer k-mesh than the energies' moved an energy of adsorption by up to 0.03 eV (1.5%), a wider cell (where the site was the same) by 0.02 eV (1.1%), and more held layers by 0.04 eV (2.2%), where the percentages are of those energies' mean size. The film is taken to be this form of the crystal, though it may grow in another, or be amorphous.", "series": ["Thermal ALD on CsCl-type RuSi(110) with SiH3Cl, in which the metal's precursor changes", "Thermal ALD on CsCl-type RuSi(110) from Ru(acac)2(CO)2, in which the co-reactant changes", "Thermal ALD from Ru(acac)2(CO)2 and SiH3Cl, in which the film or its face changes"], "conditions": "Ru(acac)2(CO)2 at 10 Pa for 2 s, then SiH3Cl at 100 Pa for 10 s, each followed by 5 s in vacuum.", "method": {"slab": "The slab was cut from the crystal at rev-vdW-DF2's lattice (a = 2.931 Å), and is 6.3 Å thick, with its lowest 50% of atoms held and Ru and Si outermost. In rev-vdW-DF2 it had the lowest surface energy of 8 endings of 5 low-index faces that aren't polar, each in its smallest cell, at chemical potentials midway between those of the film's equilibria with its two neighbouring solids.", "dft": "Plane-wave PAW DFT in our DFT code. Each adsorbed fragment and each step was calculated alone on a slab about 11 to 14 Å wide. Learned potentials proposed poses and paths, and rev-vdW-DF2 gave the structures and the adsorbates' harmonic vibrations. r²SCAN+rVV10, optB88-vdW and RPBE are single points on those. optB88-vdW is close kin to rev-vdW-DF2, so their agreement shows little. RPBE has no dispersion, and can leave a molecule unbound on those structures, which acts as a false barrier to its landing, so its kinetics means little for bulky precursors.", "network": "The steps were listed by rule: the loss of each ligand, the scissions of small fragments, chosen transfers of H and of ligands, and the ways to volatile products. A step outside that list may be faster. A metal complex or silane that any of our cycles doses is taken only in the pose in which it lands, even where a step makes it on the face. Some have a form that is lower by 0.2 to about 2 eV, so such a step can be far too slow. A larger ligand breaks down only by the one or two routes that a rough search with the learned potential PET-MAD found easiest, and takes H in one order. That choice matters: for one Ru precursor, adding other cycles' carbon fragments cut the growth 7 to 600 times, and the precursor's own deposition thousands of times.", "rates": "Harmonic transition-state theory, on the adsorbates' own modes less a saddle's lowest, with those under 50 cm⁻¹ raised to that, and ideal gases with their full entropy. There's no tunnelling, and equivalent paths count once. Diffusion and a molecule's landing in its adsorbed state are assumed to have no barrier. An atom joins or leaves a solid, with no barrier, as a bare adatom. On a flat face a lone one usually lies well above the solid, so the last ligand may leave more easily at a real step or island. A metal atom can also do so with one of the face's O, as at a kink, and in a further run with one halogen. Either can give etching, which may or may not be real. Where DFT's layers of a compound film's own elements, or of Al or Zn, gather into islands, atoms also pass straight between those and the solids, which can speed etching as well as growth, though a step's values are a lone adatom's. Other atoms first have to leave theirs.", "simulation": "Our own mean-field rate equations, with 15 sites a nm² and nothing fitted to measurements, ran from the clean face for up to 100 cycles. Residues can go on building up for thousands, so even a growth that isn't marked as still changing may later fall, or stop. By-products never return, one with a metal, Si or B but no C or H leaves no faster than its vapour pressure in that functional allows (where it isn't also a reactant, and the calculated solids and 100 Pa of O2 can make it up; RPBE's is often many powers of ten above the others', and can give false etching), and the face keeps its structure. In a cycle, residues stay on top and block the face, and a solid that their chemical potentials favour is only noted. The precursor was also run by itself, on the steps that all its cycles on this face share, and once more with its metal's carbides, nitrides, oxides and phosphides free to grow and one atomic layer of the film within reach. Any carbon of its own can also become graphite, with no barrier, in a third such run, and in no other. In those three its own O, and its N except on a nitride, are crowded as its other fragments are. No other solid has a surface of its own, so the model can miss the growth of an oxide that ends a real window. The cycles ended sooner only where they repeated exactly, or were very slow to integrate. Any others are marked as still changing if their deposit varied by over 5% plus 0.005 atoms a nm² in the last 30, unless they swing. A swing's mean can depend on the time steps. The metal and each calculated compound of the film's two elements can grow, with no barrier to nucleation or to mixing, though a bare metal atom reaches a compound only through its pure solid, and one atomic layer of the earlier film can react in each cycle, or in the whole of a reactant's run by itself. Many windows rest on that depth. Si or B that nothing takes up stays adsorbed, so its dose limits itself by assumption. Bare foreign adatoms that are under 1e-20 a site name no solid, unless the face also holds islands of them, or bare carbon chains. A gas whose solids weren't calculated is assumed to have another halide's vapour pressure: RuCl3 takes RuI3's. In rev-vdW-DF2 at 300 °C, 37 pairs of one metal's like chlorides, bromides and iodides, of which at least one was under 100 Pa, differed by a mean 0.8 powers of ten (6% of the free energy of vaporisation), and Mo's and Rh's fluorides by up to 4.", "crowding": "A fragment's binding weakens as in DFT's layers of it, or of one with the same two or more atoms other than H, and steeply beyond the densest, which a small cell can make too sharp for a large ligand. Any other, and NH3, is raised by the layer's spreading pressure times its van der Waals footprint, and if it's volatile by at most its binding. Any attraction in DFT's layers is left out, unless single atoms gather into islands. A gas with a calculated vapour pressure counts as volatile above 1e-4 Pa, a sharp switch that can itself start or stop the growth. Only this cycle's own layers lend their curves, so another cycle on this face may crowd the same fragment differently. A molecule that may lie on top of the layer takes almost no room, so one that evaporates slowly can pile up past a layer. A metal complex's saddle is raised as its reactants are, and any other by the mean of its two sides. There are no hydrogen bonds between unlike species, so NH3 and H2O are hindered too much. In 5678 of our rev-vdW-DF2 calculations of a fragment or a saddle in a layer of another, made after this rule was chosen, the mean rise was 0.52 eV, and 0.80 eV by this rule, whose mean error was 0.50 eV (77% of the rises' mean size). 40% of those layers were of O, CO, Cl or F, and 75% on pure metals. A full layer can jam, since a step's products need their whole size in it, which can give a false lack of growth. Growth can be very sensitive to those sizes: making one residue 7% smaller cut one cycle's a hundredfold, and giving fragments that differ only in H their own sizes, in place of one, moved some onsets by over 200 K, in several functionals alike. The model also assumes that H crowds only H, that bare metal atoms crowd only each other, that a co-reactant's own O, N, halogen, Si, B, Al or Zn species crowd only each other (but for O beside a halide or oxide precursor), and that all the rest crowd each other. In DFT's layers those groups do crowd each other. The assumption stands in for a real layer's defects and for reactions on top of it, so the groups' amounts can add up to more than a real face holds. One further run has a single group. Where a layer was calculated in two cells, and its lone fragment binds more strongly in the wider one than in the narrower, that gain is left out, as is any smaller repulsion."}, "checks_against_measurements": ["This model missed our pass mark against published processes (70% of each outcome right, and temperatures within 50 K, better than guessing their median and 75% in order). So did an earlier version, whose cases guided its changes. It ran at its own doses, on flat faces, and is fitted to no case, but wasn't built blind to any. Growth counted, self-limited or not, at any temperature that the paper tried, unless one foreign solid stayed favoured. The figures are rev-vdW-DF2's. Its new cases are too few for a pass. Of 6 processes that grew the metal, it grew it in 3, but all of those are just old cases with one more dose. In 6 that grew an oxide or a nitride, it grew no metal, but nothing else either. For 7 precursors, its temperatures of decomposition were a mean 219 K from the published ones (42% of the absolute temperature; +162 K with its sign), or 120 K (23%; +40 K) if their carbon can become graphite, against 85 K for guessing their median. Many of the published ones are only upper bounds, and one is disputed. On the old cases, which are no test of the changes, it grew the metal in 19 of the 24 that did (RPBE in 4, and rev-vdW-DF2 in 2 if every adsorbate crowds every other), and wrongly in 3 of the 11 that didn't. It was off by 78 K (16%; +58 K) in 18 lowest reported temperatures of growth, against 47 K for guessing, and by 267 K (50%; +255 K) in 8 of decomposition, or 126 K (24%; +37 K) with graphite, against 86 K. Temperatures outside 50 to 650 °C count as those ends, and without graphite 9 of the 15 precursors didn't decompose below 650 °C. Most of the processes that grew the metal burn the ligands of Ru, Rh or Ir, and none confirms the model's growth from a chloride, or of a silicide or an aluminide.", "Against the tabulated enthalpies of 26 whole reactions of 12 precursors (halides, carbonyls and RuO₄), for each molecule of precursor, the mean absolute error was 1.57 eV (47% of the mean size) in rev-vdW-DF2, 1.59 (47%) in r²SCAN+rVV10, 1.94 (57%) in optB88-vdW and 1.76 (52%) in RPBE. Every one was too far uphill in every method, so the methods' spread doesn't show this error. VASP repeated three of them in all but RPBE, and was a further 0.05 to 0.36 eV uphill (2% to 13% of the error). In rev-vdW-DF2, 93 differences between them of over 0.3 eV (5.1 on average) were 15% off, and 95% had the right sign. So rev-vdW-DF2 missed our pass mark (0.5 eV and 15%). For 3 that burn two precursors' ligands, the mean absolute error was 5.53 eV (8.9% of the mean size) in rev-vdW-DF2, 4.46 (7.1%) in r²SCAN+rVV10, 5.67 (9.1%) in optB88-vdW and 4.88 (7.8%) in RPBE. So rev-vdW-DF2 missed our pass mark (the same).", "Against 15 barriers of small molecules on Ru, Rh, Ir and NiAl, derived from measurements (three are those of functionals that match molecular beams, one of them RPBE), the mean absolute error was 0.41 eV (46% of the mean size) in rev-vdW-DF2, 0.50 (55%) in r²SCAN+rVV10, 0.35 (39%) in optB88-vdW and 0.16 (18%) in RPBE. On average rev-vdW-DF2 put the 7 from the gas 0.56 eV (77%) too low, the 5 splittings on the surface 0.29 eV (31%) too low and the 3 recombinations 0.28 eV (22%) too high. In rev-vdW-DF2, 29 differences between them of over 0.2 eV (0.87 on average) were 58% off, and 86% had the right sign. So rev-vdW-DF2 missed our pass mark (0.2 eV and 25%, with differences under 50% off and 85% right in sign). RPBE met it. Trends between faces are barely tested. No measured case had a halogen, a precursor or a large ligand, or was on Mo or a silicide.", "Against 9 binding energies of H, O and small molecules on Ru, Rh and Ir, derived from measurements, the mean absolute error was 0.33 eV (29% of the mean size) in rev-vdW-DF2, 0.49 (43%) in r²SCAN+rVV10, 0.33 (29%) in optB88-vdW and 0.29 (25%) in RPBE. In rev-vdW-DF2, all of them were too strong. RPBE's error is mostly that of NH₃ and two alkanes, which it binds too weakly or not at all. In rev-vdW-DF2, 7 differences between them of over 0.2 eV (0.61 on average) were 25% off, and 100% had the right sign. So rev-vdW-DF2 missed our pass mark (0.2 eV and 25%, with differences under 50% off and 85% right in sign). Trends between faces are barely tested. No measured case had a halogen, a precursor or a large ligand, or was on Mo or a compound."], "this_network": {"fragments": 93, "steps": {"with a saddle": 131, "with no saddle on their lowest proposed path": 2, "with an estimated top": 3, "dropped, since a fragment of theirs falls apart by itself": 1, "left out for want of a value": 1}, "layers": 17, "left_out": ["Ru(acac)2(CO)2* + H* → Ru(acac)(CO)2* + Hacac*"]}, "how_steps_are_given": "Each functional's list is the reaction energy and the barrier (electronic, in eV), and log10 of the rate constant per second at 200, 300 and 400 °C. All are for the bare face, and count from reactants that lie apart, so crowding changes them. A rate is the constant times each reactant's coverage, and a landing's is for one site at its dose's pressure. The bonds and the prefactor are rev-vdW-DF2's, and the prefactor goes with the electronic barrier at 300 °C. The lists of fastest steps rank only scissions, chosen transfers and desorption, and not additions or most other reverse steps, which may be faster.", "cycle": {"simulation": "rev-vdW-DF2's at 400 °C", "outcome": "no growth of RuSi, with solid SiC favoured", "route": "A closed route for one unit of film, which doesn't run at any useful rate. It's pieced together from the commonest steps in any of that simulation's cycles, with a preference for taking up a co-reactant and for ordinary by-products.", "net": {"reaction": "Ru(acac)2(CO)2(g) + 11/6 SiH3Cl(g) → RuSi(s) + 1/6 SiHCl3(g) + 2 CH3CHO(g) + 4/3 CH3CCH(g) + 2/3 SiCl2(g) + 4 CO(g) + 3 H2(g)", "electronic energy, and free energy at 200, 300 and 400 °C with each gas at 1 bar, in eV": {"rev-vdW-DF2": [7.6, 0.8, -0.45, -1.7], "r²SCAN+rVV10": [8.48, 1.69, 0.43, -0.81], "optB88-vdW": [7.79, 0.99, -0.26, -1.51], "RPBE": [6.07, -0.72, -1.98, -3.22]}, "agreement": "The functionals disagree on the sign at 300 °C, where they differ by up to 2.41 eV, or 309% of its mean size.", "by_other_methods": {"about": "Enthalpy at 298 K, partly from measurement. The gases and the solid's free atoms are in each method, in Gaussians, with rev-vdW-DF2's vibrations. The atoms condense by their elements' measured enthalpies of sublimation (CRC Handbook, 2000), and a compound forms from its elements in rev-vdW-DF2. It has no spin–orbit coupling, whose lowering of a heavy atom would put deposition further downhill. No rate or simulation uses it. Against the tabulated enthalpies of 12 reductions of gaseous halides and oxides by H₂, the mean absolute error was 0.46 eV (20% of the mean size) in ωB97M-V, 0.55 (23%) in ωB97M(2) and 0.35 (15%) in CCSD(T). So ωB97M-V missed our pass mark (0.5 eV and 15%). On the 26 reactions by which the slabs' methods were checked, the mean absolute error was 0.72 eV (21% of the mean size) in ωB97M-V, 0.85 (25%) in ωB97M(2) and 0.32 (9.4%) in CCSD(T). On the 3 that burn ligands, the mean absolute error was 1.68 eV (2.7% of the mean size) in ωB97M-V, 1.68 (2.7%) in ωB97M(2) and 0.32 (2.1%) in CCSD(T) (on the 1 that gave a value). No scored case had Rh or Ir.", "enthalpy_at_25_°C_eV": {"CCSD(T)": 5.23, "ωB97M-V": 5.23, "ωB97M(2)": 5.83}}}, "doses": [{"dose": "Ru(acac)2(CO)2", "sum": "Ru(acac)2(CO)2(g) + Si* → RuSi(s) + 2 CH3CHO(g) + 4 CO(g) + 3 H2(g) + 2 C2*", "steps": [{"step": "Ru(acac)2(CO)2(g) → Ru(acac)2(CO)2*", "rev-vdW-DF2": [-1.09, 0.0, 3.6, 3.6, 2.7], "r²SCAN+rVV10": [-1.26, 0.0, 3.6, 3.6, 3.6], "optB88-vdW": [-1.13, 0.0, 3.6, 3.6, 3.0], "RPBE": [1.85, 1.85, -25.3, -21.8, -19.3]}, {"step": "Ru(acac)2(CO)2* → Ru(acac)2(CO)* + CO*", "rev-vdW-DF2": [-1.33, 0.41, 9.3, 10.1, 10.6], "r²SCAN+rVV10": [-1.46, 0.31, 10.3, 11.0, 11.4], "optB88-vdW": [-1.29, 0.35, 9.9, 10.6, 11.1], "RPBE": [-1.51, 0.19, 11.6, 12.0, 12.3], "log10_prefactor": 13.7}, {"step": "Ru(acac)2(CO)* → Ru(acac)(CO)* + acac*", "rev-vdW-DF2": [0.38, 9.0, 9.6, 10.1], "r²SCAN+rVV10": [-0.29, 0.51, 7.6, 8.5, 9.1], "optB88-vdW": [-0.29, 0.32, 9.6, 10.1, 10.5], "RPBE": [-0.09, 0.47, 8.1, 8.8, 9.4], "log10_prefactor": 13.0}, {"step": "Ru(acac)(CO)* → Ru(acac)* + CO*", "rev-vdW-DF2": [0.49, 0.9, 4.2, 5.9, 7.0], "r²SCAN+rVV10": [0.55, 1.03, 2.8, 4.7, 6.1], "optB88-vdW": [0.45, 0.81, 5.1, 6.7, 7.7], "RPBE": [-0.34, 0.42, 9.2, 10.1, 10.6], "log10_prefactor": 13.7}, {"step": "Ru(acac)* → Ru(CH3C(O)CC(CH3)O)* + H*", "rev-vdW-DF2": [0.1, 0.99, 3.3, 4.8, 5.9], "r²SCAN+rVV10": [0.12, 1.11, 2.1, 3.8, 5.1], "optB88-vdW": [0.28, 1.03, 2.8, 4.4, 5.6], "RPBE": [0.83, 1.64, -3.6, -0.9, 1.1], "log10_prefactor": 13.5}, {"step": "Ru(CH3C(O)CC(CH3)O)* → Ru* + CH3C(O)CC(CH3)O*", "rev-vdW-DF2": [0.54, 5.3, 6.6, 7.5], "r²SCAN+rVV10": [0.51, 0.7, 4.9, 6.2, 7.1], "optB88-vdW": [0.28, 0.36, 8.4, 9.1, 9.6], "RPBE": [0.32, 0.63, 5.6, 6.8, 7.6], "log10_prefactor": 12.3}, {"step": "acac* → CH3C(O)CC(CH3)O* + H*", "rev-vdW-DF2": [-0.08, 0.59, 8.6, 9.5, 10.1], "r²SCAN+rVV10": [0.0, 0.64, 8.0, 9.0, 9.7], "optB88-vdW": [-0.17, 0.62, 8.2, 9.2, 9.9], "RPBE": [-0.27, 0.44, 10.2, 10.8, 11.3], "log10_prefactor": 14.7}, {"step": "CH3C(O)CC(CH3)O* → CH3C(C)O* + CH3CO*", "times": "2", "rev-vdW-DF2": [0.5, 1.01, 2.0, 3.8, 5.0], "r²SCAN+rVV10": [0.52, 0.99, 2.2, 3.9, 5.1], "optB88-vdW": [0.61, 1.16, 0.3, 2.4, 3.8], "RPBE": [0.81, 1.55, -3.8, -1.0, 0.9], "log10_prefactor": 12.6}, {"step": "CH3C(C)O* → CH3CC* + O*", "times": "2", "rev-vdW-DF2": [0.02, 0.78, 5.3, 6.7, 7.7], "r²SCAN+rVV10": [-0.2, 0.67, 6.5, 7.7, 8.6], "optB88-vdW": [0.12, 0.88, 4.3, 5.9, 7.0], "RPBE": [0.18, 0.9, 4.0, 5.7, 6.8], "log10_prefactor": 13.6}, {"step": "CH3CC* → CH2CC* + H*", "times": "2", "rev-vdW-DF2": [0.5, 1.27, 0.4, 2.5, 3.9], "r²SCAN+rVV10": [0.56, 1.37, -0.7, 1.6, 3.2], "optB88-vdW": [0.47, 1.31, 0.0, 2.1, 3.6], "RPBE": [0.55, 1.43, -1.3, 1.1, 2.7], "log10_prefactor": 13.6}, {"step": "CH2CC* → CH2C* + C*", "times": "2", "rev-vdW-DF2": [0.08, 1.48, -3.0, -0.3, 1.6], "r²SCAN+rVV10": [-0.04, 1.4, -2.2, 0.3, 2.1], "optB88-vdW": [0.13, 1.59, -4.2, -1.3, 0.7], "RPBE": [0.53, 1.86, -7.1, -3.7, -1.3], "log10_prefactor": 12.6}, {"step": "CH2C* → CHC* + H*", "times": "2", "rev-vdW-DF2": [0.85, 1.44, -0.5, 2.0, 3.7], "r²SCAN+rVV10": [0.84, 1.44, -0.5, 2.0, 3.7], "optB88-vdW": [0.92, 1.54, -1.6, 1.1, 2.9], "RPBE": [0.91, 1.51, -1.3, 1.3, 3.2], "log10_prefactor": 14.6}, {"step": "CHC* → C2* + H*", "times": "2", "rev-vdW-DF2": [0.86, 1.57, -2.7, 0.1, 2.0], "r²SCAN+rVV10": [0.96, 1.71, -4.2, -1.2, 0.9], "optB88-vdW": [0.74, 1.4, -0.9, 1.5, 3.2], "RPBE": [0.86, 1.6, -3.0, -0.2, 1.7], "log10_prefactor": 13.8}, {"step": "CH3CO* + H* → CH3CHO*", "times": "2", "rev-vdW-DF2": [0.16, 0.52, 6.7, 7.7, 8.4], "r²SCAN+rVV10": [0.18, 0.5, 6.9, 7.8, 8.5], "optB88-vdW": [0.0, 0.55, 6.3, 7.4, 8.1], "RPBE": [0.1, 0.52, 6.7, 7.7, 8.4], "log10_prefactor": 12.2}, {"step": "CH3CHO* → CH3CHO(g)", "times": "2", "rev-vdW-DF2": [0.74, 0.74, 10.7, 11.9, 12.8], "r²SCAN+rVV10": [0.81, 0.81, 10.0, 11.4, 12.3], "optB88-vdW": [0.85, 0.85, 9.6, 11.0, 11.9], "RPBE": [-0.07, 0.0, 13.0, 13.1, 13.1], "log10_prefactor": 18.5}, {"step": "C* + O* → CO*", "times": "2", "rev-vdW-DF2": [-0.97, 1.85, -6.1, -2.7, -0.3], "r²SCAN+rVV10": [-0.8, 2.07, -8.4, -4.6, -1.9], "optB88-vdW": [-0.95, 1.83, -5.9, -2.5, -0.1], "RPBE": [-1.68, 1.66, -4.0, -1.0, 1.2], "log10_prefactor": 13.6}, {"step": "CO* → CO(g)", "times": "4", "rev-vdW-DF2": [1.77, 1.77, -2.3, 0.8, 3.0], "r²SCAN+rVV10": [1.87, 1.87, -3.4, -0.1, 2.2], "optB88-vdW": [1.72, 1.72, -1.7, 1.3, 3.4], "RPBE": [1.4, 1.4, 1.7, 4.1, 5.7], "log10_prefactor": 16.4}, {"step": "2 H* → H2*", "times": "3", "rev-vdW-DF2": [0.1, 0.2, 10.9, 11.2, 11.5], "r²SCAN+rVV10": [0.07, 0.17, 11.2, 11.5, 11.7], "optB88-vdW": [0.12, 0.24, 10.4, 10.8, 11.2], "RPBE": [0.05, 0.16, 11.3, 11.6, 11.8], "log10_prefactor": 12.9}, {"step": "H2* → H2(g)", "times": "3", "rev-vdW-DF2": [0.35, 0.35, 11.5, 12.1, 12.4], "r²SCAN+rVV10": [0.48, 0.48, 10.1, 10.9, 11.4], "optB88-vdW": [0.26, 0.26, 12.5, 12.8, 13.1], "RPBE": [0.13, 0.13, 13.0, 13.1, 13.1], "log10_prefactor": 15.1}, {"step": "Ru* → Ru(s)", "reaction_energy_eV": {"rev-vdW-DF2": -1.86, "r²SCAN+rVV10": -1.65, "optB88-vdW": -1.77, "RPBE": -1.63}}, {"step": "Ru(s) + Si* → RuSi(s)", "reaction_energy_eV": {"rev-vdW-DF2": -1.31, "r²SCAN+rVV10": -1.58, "optB88-vdW": -1.2, "RPBE": -1.47}}]}, {"dose": "SiH3Cl", "sum": "11/6 SiH3Cl(g) + 2 C2* → 1/6 SiHCl3(g) + 4/3 CH3CCH(g) + 2/3 SiCl2(g) + Si*", "steps": [{"step": "SiH3Cl(g) → SiH3Cl*", "times": "11/6", "rev-vdW-DF2": [-1.68, 0.0, 5.0, 5.0, 4.9], "r²SCAN+rVV10": [-1.9, 0.0, 5.0, 5.0, 4.9], "optB88-vdW": [-1.5, 0.0, 5.0, 5.0, 4.9], "RPBE": [-0.93, 0.0, 5.0, 5.0, 4.9]}, {"step": "SiH3Cl* → SiH2Cl* + H*, with no saddle by assumption", "times": "11/6", "note": "Many starts of SiH3Cl* fell apart as they relaxed on the learned potential PET-MAD, so the simulation lets it split and rejoin with no saddle, beside any path that has one. DFT didn't test that.", "reaction_energy_eV": {"rev-vdW-DF2": -0.01, "r²SCAN+rVV10": 0.03, "optB88-vdW": -0.04, "RPBE": 0.01}}, {"step": "SiH2Cl* → SiHCl* + H*", "times": "11/6", "rev-vdW-DF2": [0.22, 0.52, 8.7, 9.6, 10.2], "r²SCAN+rVV10": [0.29, 0.63, 7.5, 8.6, 9.4], "optB88-vdW": [0.22, 0.55, 8.4, 9.3, 10.0], "RPBE": [0.25, 0.58, 8.0, 9.1, 9.8], "log10_prefactor": 14.2}, {"step": "SiHCl* → SiCl* + H*", "times": "11/6", "rev-vdW-DF2": [0.0, 10.5, 11.0, 11.3], "r²SCAN+rVV10": [-0.04, 10.4, 10.9, 11.3], "optB88-vdW": [0.09, 0.44, 9.3, 10.0, 10.5], "RPBE": [0.02, 0.37, 10.0, 10.6, 11.0], "log10_prefactor": 13.9}, {"step": "SiCl* → Cl* + Si*", "rev-vdW-DF2": [0.71, 0.82, 3.9, 5.4, 6.5], "r²SCAN+rVV10": [0.86, 0.99, 2.1, 4.0, 5.2], "optB88-vdW": [0.72, 0.79, 4.2, 5.7, 6.7], "RPBE": [1.0, 1.05, 1.4, 3.4, 4.7], "log10_prefactor": 12.6}, {"step": "SiCl* + Cl* → SiCl2*", "times": "5/6", "rev-vdW-DF2": [-0.42, 0.13, 10.8, 11.0, 11.2], "r²SCAN+rVV10": [-0.42, 0.17, 10.4, 10.7, 10.9], "optB88-vdW": [-0.49, 0.09, 11.2, 11.4, 11.5], "RPBE": [-0.52, 0.13, 10.8, 11.0, 11.2], "log10_prefactor": 12.2}, {"step": "SiCl2* + Cl* → SiCl3*", "times": "1/6", "rev-vdW-DF2": [-0.38, 0.42, 7.9, 8.7, 9.3], "r²SCAN+rVV10": [-0.47, 0.43, 7.9, 8.7, 9.2], "optB88-vdW": [-0.44, 0.36, 8.6, 9.3, 9.7], "RPBE": [-0.43, 0.38, 8.4, 9.1, 9.6], "log10_prefactor": 12.4}, {"step": "SiCl3* + H* → SiHCl3*, with no saddle by assumption", "times": "1/6", "note": "Many starts of SiHCl3* fell apart as they relaxed on the learned potential PET-MAD, so the simulation lets it split and rejoin with no saddle, beside any path that has one. DFT didn't test that.", "reaction_energy_eV": {"rev-vdW-DF2": 1.3, "r²SCAN+rVV10": 1.28, "optB88-vdW": 1.22, "RPBE": 1.13}}, {"step": "SiHCl3* → SiHCl3(g)", "times": "1/6", "rev-vdW-DF2": [0.39, 0.39, 12.4, 13.0, 13.1], "r²SCAN+rVV10": [0.52, 0.52, 11.0, 11.8, 12.3], "optB88-vdW": [0.43, 0.43, 12.1, 12.7, 13.0], "RPBE": [-0.53, 0.0, 13.0, 13.1, 13.1], "log10_prefactor": 16.4}, {"step": "SiCl2* → SiCl2(g)", "times": "2/3", "rev-vdW-DF2": [2.54, 2.54, -9.3, -4.8, -1.6], "r²SCAN+rVV10": [2.88, 2.88, -12.9, -7.7, -4.1], "optB88-vdW": [2.48, 2.48, -8.6, -4.2, -1.1], "RPBE": [1.82, 1.82, -1.5, 1.6, 3.8], "log10_prefactor": 17.6}, {"step": "C2* + H* → CHC*", "times": "4/3", "rev-vdW-DF2": [-0.86, 0.71, 5.2, 6.5, 7.4], "r²SCAN+rVV10": [-0.96, 0.75, 4.8, 6.1, 7.1], "optB88-vdW": [-0.74, 0.66, 5.7, 6.9, 7.7], "RPBE": [-0.86, 0.74, 4.8, 6.2, 7.1], "log10_prefactor": 12.7}, {"step": "CHC* + H* → CH2C*", "times": "4/3", "rev-vdW-DF2": [-0.85, 0.59, 6.3, 7.4, 8.2], "r²SCAN+rVV10": [-0.84, 0.6, 6.2, 7.3, 8.1], "optB88-vdW": [-0.92, 0.62, 5.9, 7.1, 7.9], "RPBE": [-0.91, 0.6, 6.2, 7.3, 8.1], "log10_prefactor": 12.6}, {"step": "C2* → 2 C*", "times": "2/3", "note": "Its top isn't a converged saddle, but is held where a learned potential's was.", "rev-vdW-DF2": [0.04, -0.1, 2.1, 3.7], "r²SCAN+rVV10": [-0.17, 1.29, -0.5, 1.9, 3.5], "optB88-vdW": [0.14, 1.34, -1.0, 1.4, 3.1], "RPBE": [0.55, 1.57, -3.5, -0.6, 1.4], "log10_prefactor": 13.2}, {"step": "CH2C* + C* → CH2CC*", "times": "4/3", "rev-vdW-DF2": [-0.08, 1.39, -1.5, 1.0, 2.8], "r²SCAN+rVV10": [0.04, 1.44, -2.1, 0.6, 2.4], "optB88-vdW": [-0.13, 1.46, -2.2, 0.5, 2.4], "RPBE": [-0.53, 1.33, -0.9, 1.6, 3.3], "log10_prefactor": 13.3}, {"step": "CH2CC* + H* → CH3CC*", "times": "4/3", "rev-vdW-DF2": [-0.5, 0.78, 4.4, 5.8, 6.8], "r²SCAN+rVV10": [-0.56, 0.81, 4.1, 5.5, 6.5], "optB88-vdW": [-0.47, 0.84, 3.8, 5.3, 6.3], "RPBE": [-0.55, 0.88, 3.3, 4.9, 6.0], "log10_prefactor": 12.6}, {"step": "CH3CC* + H* → CH3CCH*", "times": "4/3", "rev-vdW-DF2": [-0.27, 0.64, 6.2, 7.3, 8.1], "r²SCAN+rVV10": [-0.22, 0.69, 5.5, 6.8, 7.7], "optB88-vdW": [-0.32, 0.67, 5.8, 7.0, 7.9], "RPBE": [0.62, 6.3, 7.4, 8.2], "log10_prefactor": 12.9}, {"step": "CH3CCH* → CH3CCH(g)", "times": "4/3", "rev-vdW-DF2": [1.78, 1.78, -0.7, 2.5, 4.7], "r²SCAN+rVV10": [1.89, 1.89, -1.9, 1.5, 3.8], "optB88-vdW": [1.69, 1.69, 0.3, 3.3, 5.4], "RPBE": [0.84, 0.84, 9.3, 10.8, 11.7], "log10_prefactor": 18.2}]}]}, "competing_reactions": {"fastest_steps_of_each_reactant_and_ligand": {"Ru(acac)2(CO)2*": [{"step": "Ru(acac)2(CO)2* → Ru(acac)2(CO)2(g)", "rev-vdW-DF2": [1.09, 1.09, 10.6, 12.6, 13.1], "r²SCAN+rVV10": [1.26, 1.26, 8.7, 11.1, 12.6], "optB88-vdW": [1.13, 1.13, 10.2, 12.3, 13.1], "RPBE": [-1.85, 0.0, 13.0, 13.1, 13.1], "log10_prefactor": 22.2}, {"step": "Ru(acac)2(CO)2* → Ru(acac)2(CO)* + CO*", "values": "as above"}, {"step": "Ru(acac)2(CO)2* → Ru(acac)(CO)2* + acac*", "note": "Its top is the highest of several saddles.", "rev-vdW-DF2": [-1.58, 0.88, 5.0, 6.6, 7.7], "r²SCAN+rVV10": [-1.62, 0.71, 6.9, 8.1, 9.0], "optB88-vdW": [-1.49, 0.87, 5.1, 6.7, 7.8], "RPBE": [-1.36, 0.87, 5.2, 6.7, 7.8], "log10_prefactor": 14.4}], "SiH3Cl*": [{"step": "SiH3Cl* → SiH2Cl* + H*, with no saddle by assumption", "values": "as above"}, {"step": "SiH3Cl* → SiH2Cl* + H*", "rev-vdW-DF2": [-0.01, 10.4, 10.9, 11.3], "r²SCAN+rVV10": [0.03, 0.42, 9.4, 10.1, 10.7], "optB88-vdW": [-0.04, 10.4, 10.9, 11.3], "RPBE": [0.01, 0.38, 9.9, 10.5, 11.0], "log10_prefactor": 13.9}, {"step": "SiH3Cl* → SiH3* + Cl*", "rev-vdW-DF2": [0.34, 0.8, 4.7, 6.1, 7.1], "r²SCAN+rVV10": [0.43, 0.87, 3.9, 5.5, 6.6], "optB88-vdW": [0.29, 0.83, 4.3, 5.8, 6.9], "RPBE": [0.48, 1.01, 2.4, 4.2, 5.5], "log10_prefactor": 13.1}, {"step": "SiH3Cl* → SiH3Cl(g)", "rev-vdW-DF2": [1.68, 1.68, -1.1, 1.9, 4.0], "r²SCAN+rVV10": [1.9, 1.9, -3.4, 0.0, 2.4], "optB88-vdW": [1.5, 1.5, 0.9, 3.6, 5.4], "RPBE": [0.93, 0.93, 6.9, 8.5, 9.7], "log10_prefactor": 16.7}], "acac*": [{"step": "acac* → CH3C(O)CC(CH3)O* + H*", "values": "as above"}], "CO*": [{"step": "CO* → CO(g)", "values": "as above"}, {"step": "CO* → C* + O*", "rev-vdW-DF2": [0.97, 2.82, -17.4, -12.3, -8.6], "r²SCAN+rVV10": [0.8, 2.87, -17.9, -12.6, -9.0], "optB88-vdW": [0.95, 2.78, -16.9, -11.9, -8.3], "RPBE": [1.68, 3.33, -22.9, -16.8, -12.5], "log10_prefactor": 12.5}]}, "the_precursor_alone": {"about": "One dose and purge of the precursor on the clean face at 400 °C, in rev-vdW-DF2's simulation.", "gases_given_off_less_taken_up_per_nm2": {"H2(g)": 3.0, "CO(g)": 0.92, "Ru(acac)2(CO)2(g)": -0.44, "C2H2(g)": 0.033, "CH3CHO(g)": 0.03}, "left_on_each_nm2": {"C2*": 1.9, "O*": 1.7, "C*": 0.39}, "one_of_its_routes": "3 RuSi(s) + Ru(acac)2(CO)2(g) → Ru4Si3(s) + 2 CO(g) + 7 H2(g) + 5 C2* + 4 O*", "steps": [{"step": "Ru(acac)2(CO)2(g) → Ru(acac)2(CO)2*", "values": "as above"}, {"step": "Ru(acac)2(CO)2* → Ru(acac)2(CO)* + CO*", "values": "as above"}, {"step": "Ru(acac)2(CO)* → Ru(acac)(CO)* + acac*", "values": "as above"}, {"step": "Ru(acac)(CO)* → Ru(acac)* + CO*", "values": "as above"}, {"step": "Ru(acac)* → Ru(CH3C(O)CC(CH3)O)* + H*", "values": "as above"}, {"step": "Ru(CH3C(O)CC(CH3)O)* → Ru* + CH3C(O)CC(CH3)O*", "values": "as above"}, {"step": "acac* → CH3C(O)CC(CH3)O* + H*", "values": "as above"}, {"step": "CH3C(O)CC(CH3)O* → CH3CCC(CH3)O* + O*", "times": "2", "rev-vdW-DF2": [-0.03, 1.03, 2.1, 3.8, 5.1], "r²SCAN+rVV10": [-0.16, 0.92, 3.2, 4.8, 5.9], "optB88-vdW": [0.05, 1.18, 0.5, 2.5, 4.0], "RPBE": [0.46, 1.62, -4.2, -1.3, 0.7], "log10_prefactor": 12.9}, {"step": "CH3CCC(CH3)O* → CH3C(O)CCCH2* + H*", "times": "2", "rev-vdW-DF2": [0.38, 0.73, 6.2, 7.3, 8.1], "r²SCAN+rVV10": [0.28, 0.63, 7.2, 8.2, 8.9], "optB88-vdW": [0.54, 0.92, 4.2, 5.7, 6.8], "RPBE": [0.58, 0.93, 4.1, 5.6, 6.7], "log10_prefactor": 13.8}, {"step": "CH3C(O)CCCH2* → CH3CCCCH2* + O*", "times": "2", "rev-vdW-DF2": [0.41, 1.15, 1.4, 3.5, 4.9], "r²SCAN+rVV10": [0.35, 1.17, 1.2, 3.3, 4.8], "optB88-vdW": [0.39, 1.1, 2.0, 4.0, 5.4], "RPBE": [0.72, 0.8, 3.0, 4.5], "log10_prefactor": 13.6}, {"step": "CH3CCCCH2* → CH2CCCCH2* + H*", "times": "2", "rev-vdW-DF2": [0.32, 0.78, 5.7, 6.9, 7.8], "r²SCAN+rVV10": [0.28, 0.78, 5.7, 6.9, 7.8], "optB88-vdW": [0.38, 0.89, 4.5, 6.0, 7.0], "RPBE": [0.49, 0.94, 4.0, 5.5, 6.6], "log10_prefactor": 13.8}, {"step": "CH2CCCCH2* → CH2CC* + CH2C*", "times": "2", "rev-vdW-DF2": [-0.22, 0.8, 5.4, 6.8, 7.9], "r²SCAN+rVV10": [-0.19, 0.91, 4.2, 5.9, 7.0], "optB88-vdW": [-0.29, 0.74, 6.0, 7.4, 8.3], "RPBE": [-0.34, 0.67, 6.8, 8.0, 8.9], "log10_prefactor": 13.9}, {"step": "CH2CC* → CH2C* + C*", "times": "2", "values": "as above"}, {"step": "CH2C* → CHC* + H*", "times": "4", "values": "as above"}, {"step": "CHC* → C2* + H*", "times": "4", "values": "as above"}, {"step": "CO* → CO(g)", "times": "2", "values": "as above"}, {"step": "2 C* → C2*", "note": "Its top isn't a converged saddle, but is held where a learned potential's was.", "rev-vdW-DF2": [-0.04, 0.5, 2.7, 4.3], "r²SCAN+rVV10": [0.17, 1.46, -2.1, 0.6, 2.5], "optB88-vdW": [-0.14, 1.2, 0.7, 2.9, 4.4], "RPBE": [-0.55, 1.02, 2.6, 4.4, 5.7], "log10_prefactor": 13.4}, {"step": "2 H* → H2*", "times": "7", "values": "as above"}, {"step": "H2* → H2(g)", "times": "7", "values": "as above"}, {"step": "Ru* → Ru(s)", "values": "as above"}, {"step": "4 RuSi(s) → Ru4Si3(s) + Si*", "times": "3/4", "reaction_energy_eV": {"rev-vdW-DF2": 1.35, "r²SCAN+rVV10": 1.62, "optB88-vdW": 1.16, "RPBE": 1.5}}, {"step": "4/3 Ru(s) + Si* → 1/3 Ru4Si3(s)", "times": "3/4", "reaction_energy_eV": {"rev-vdW-DF2": -1.29, "r²SCAN+rVV10": -1.57, "RPBE": -1.47}}]}, "by_thermodynamics": {"about": "Each reactant's most favourable overall reaction by itself or with the film, whatever its rate, among the calculated solids and this network's gases, by rev-vdW-DF2's free energy at 300 °C.", "Ru(acac)2(CO)2": {"reaction": "3 RuSi(s) + Ru(acac)2(CO)2(g) → 3 SiO2(s) + 4 Ru(s) + 17/2 C(s) + 7/2 CH4(g)", "electronic energy, and free energy at 200, 300 and 400 °C with each gas at 1 bar, in eV": {"rev-vdW-DF2": [-14.03, -14.71, -14.82, -14.9], "r²SCAN+rVV10": [-14.94, -15.63, -15.73, -15.82], "optB88-vdW": [-15.09, -15.77, -15.88, -15.97], "RPBE": [-11.25, -11.94, -12.04, -12.13]}, "agreement": "The functionals agree on the sign at 300 °C, where they differ by up to 3.84 eV, or 26% of its mean size."}, "SiH3Cl": {"reaction": "3/2 RuSi(s) + SiH3Cl(g) → 3/4 Ru2Si3(s) + 1/4 SiCl4(g) + 3/2 H2(g)", "electronic energy, and free energy at 200, 300 and 400 °C with each gas at 1 bar, in eV": {"rev-vdW-DF2": [-0.96, -1.01, -1.07], "r²SCAN+rVV10": [-0.55, -0.85, -0.91, -0.97], "optB88-vdW": [-0.64, -0.95, -1.0, -1.06], "RPBE": [-0.43, -0.73, -0.79, -0.85]}}}, "decomposition_in_the_gas": {"method": "Single points in Gaussian bases in our DFT code, on PBE0-D3(BJ) structures, for the single steps that a search with the learned potential OrbMol-v2 found likeliest. Saddles have transition-state theory's rates, and bonds that break without one a ceiling, from rejoining at every collision. The rates are for 10 Pa of the vapour in 100 Pa of N2, and are forward ones alone, so less is lost where the products rejoin. Surfaces, chains and routes of several steps aren't counted, and can be far faster. Against 5 measured rates of silanes' and aluminium alkyls' eliminations at high pressure, the rates were off by a mean factor of 18.1 in ωB97M-V, 19.8 in PBE0-D3(BJ) and 86.0 in r²SCAN-D4. As free-energy barriers, in ωB97M-V, 8 differences between them of over 0.2 eV (0.68 on average) were 29% off, and 100% had the right sign. So ωB97M-V missed our pass mark (tenfold, with differences under 50% off and 85% right in sign). No transition metal's rate was checked, nor the slowing at low pressure. These rates aren't in the simulation.", "Ru(acac)2(CO)2": {"fastest_at_400_°C": "Ru(acac)2(CO)2 → Ru(acac)2(CO) + CO", "log10 of a ceiling on the calculated channels' forward rate per second at 200, 300 and 400 °C": {"ωB97M-V": [0.8, 3.8, 5.8], "PBE0-D3(BJ)": [-1.2, 2.2, 4.5], "r²SCAN-D4": [-3.8, 0.0, 2.6], "ωB97M(2)": [-1.1, 2.2, 4.6], "CCSD(T)": [-0.4, 2.8, 5.1]}}, "SiH3Cl": {"fastest_at_400_°C": "SiH3Cl → SiHCl + H2", "log10 of the calculated channels' forward rate per second at 200, 300 and 400 °C": {"ωB97M-V": [-16.1, -11.2, -7.7], "PBE0-D3(BJ)": [-14.9, -10.2, -6.9], "r²SCAN-D4": [-14.4, -9.8, -6.6], "ωB97M(2)": [-17.2, -12.1, -8.5], "CCSD(T)": [-16.5, -11.5, -8.0]}}}}, "simulated_growth": {"about": "Simulated every 25 °C. Growth is the metal's atoms a nm² in the last cycle, and counts from 0.15. It's unlimited, as in chemical vapour deposition, if it's over 30 or if a dose of the precursor by itself still deposits over a quarter as much after 200 to 1,900 s of it, on the shared steps, which lack any traps or routes that this cycle's add. That deposit may then still be changing, by tenfold or more. What one reactant deposits otherwise is named at about that share, and etching is a net loss of the metal. Such rates assume an endless supply of gas. Self-limited growth needn't be saturated, since the cycle may clear the residues that stop a reactant by itself. A window is where growth is self-limited, the metal's share of the deposit is within 9 at.% of the film's, the precursor doesn't go on depositing with its residues, and no foreign solid is named. One is named only if it's favoured at the end of every dose (in unlimited growth, of the precursor's), among the elements and the incomplete set of compounds, nearly all binary, that were calculated. The face also has to hold over one atom a nm² of each of its foreign elements, even if only in whole ligands, so a solid may be favoured within a window too. Of several, the one that gains most for each of its atoms is named, though another may be more stable. All four functionals put every checked deposition from a halide, a carbonyl or RuO4 too far uphill, by about half of its enthalpy's mean size, so a lack of growth, or etching, may be false even where they agree.", "doubt": "The precursor's carbon has no sink in the model's main runs, so any that stays shuts the face, and limits the growth by assumption. A lack of deposition by the precursor alone, or a window's upper end, is therefore no sign that it's stable. In the other limit, if its carbon can also become graphite with no barrier, which may be too easy, the precursor alone still stops up to 650 °C in rev-vdW-DF2. Other residues, or fragments that don't reach bare C, can still shut the face, so that is no sign of stability either. Near or below the simulated amounts of O* and SiCl*, DFT's layers rebuild the face or react, so their saturation is unsure, and a real face may go on reacting.", "rev-vdW-DF2": {"outcomes": {"50 to 75 °C": "no growth of RuSi, with solid SiO2 favoured", "100 to 250 °C": "no growth of RuSi, with solid C favoured", "275 °C": "no growth of RuSi, with solid SiO2 favoured", "300 to 650 °C": "no growth of RuSi, with solid SiC favoured"}, "°C": [100, 150, 200, 250, 300, 350, 400], "Ru in a cycle": [0, 0, 0, 0, 0, 0, 0], "Si in a cycle": [0, 0, 0, 0, 0, 0, 0.0065], "Ru from the precursor alone, with no sink for its carbon": [0.0066, 0, 0, 0, 0, 0, 0], "Ru from the precursor alone, if its residues can form solids, and its carbon graphite, with no barrier": [0.0066, 0, 0, 0, 0.01, 0, 0], "still_changing_in_the_last_cycle": "275 and 425 °C", "C left in broken ligands by its first dose": [4.3, 7.6, 6.7, 8.3, 7.7, 5.7, 4.3], "at_400_°C_where_the_cycles_give_no_growth": {"left_on_each_nm2": {"Si*": 15, "C2*": 3.6, "O*": 1.0, "C*": 0.066}, "most_limiting_step": "C2H2* → C2H2(g), in the dose and purge of Ru(acac)2(CO)2. Its barrier on the bare face is 1.87 eV. Made ten times faster both ways, it raises the growth a few cycles later from 0.004 to 0.0082, the most of 3 tried that pile up no residue. Over the last 20 of 200 more cycles the mean growth is 0.037 with that haste, and 0.0013 without."}}, "r²SCAN+rVV10": {"outcomes": {"50 to 75 °C": "no growth of RuSi, with solid SiO2 favoured", "100 to 350 °C": "no growth of RuSi, with solid C favoured", "375 to 650 °C": "no growth of RuSi, with solid SiC favoured"}, "°C": [100, 150, 200, 250, 300, 350, 400], "Ru in a cycle": [0, 0, 0, 0, 0, 0, 0], "Si in a cycle": [0, 0, 0, 0, 0, 0.0052, 0.006], "Ru from the precursor alone, with no sink for its carbon": [0, 0, 0, 0, 0, 0, 0], "Ru from the precursor alone, if its residues can form solids, and its carbon graphite, with no barrier": [0, 0, 0, 0, 0.023, 0, 0], "C left in broken ligands by its first dose": [4.6, 5.6, 8.5, 9.0, 8.8, 7.6, 6.2], "at_400_°C_where_the_cycles_give_no_growth": {"left_on_each_nm2": {"Si*": 13, "O*": 4.7, "C2*": 2.2, "SiCl*": 1.0}, "most_limiting_step": "C* + O* → CO*, in the dose and purge of SiH3Cl. Its barrier on the bare face is 2.07 eV. Made ten times faster both ways, it raises the growth a few cycles later from 0.004 to 0.016, the most of 1 tried that pile up no residue. Over the last 20 of 200 more cycles the mean growth is 0.018 with that haste, and 0.0035 without."}}, "optB88-vdW": {"outcomes": {"50 to 75 °C": "no growth of RuSi, with solid SiO2 favoured", "100 to 225 °C": "no growth of RuSi, with solid C favoured", "250 °C": "no growth of RuSi, with solid SiO2 favoured", "275 to 650 °C": "no growth of RuSi, with solid SiC favoured"}, "°C": [100, 150, 200, 250, 300, 350, 400], "Ru in a cycle": [0, 0, 0, 0, 0, 0, 0], "Si in a cycle": [0, 0, 0, 0, 0, 0, 0], "Ru from the precursor alone, with no sink for its carbon": [0, 0, 0, 0, 0, 0, 0], "Ru from the precursor alone, if its residues can form solids, and its carbon graphite, with no barrier": [0, 0, 0.0089, 0, 0.0069, 0.013, 0], "C left in broken ligands by its first dose": [7.2, 7.5, 8.2, 9.0, 9.0, 8.1, 6.5], "at_400_°C_where_the_cycles_give_no_growth": {"left_on_each_nm2": {"Si*": 15, "C2*": 3.1, "O*": 3.1}, "most_limiting_step": "C* + O* → CO*, in the dose and purge of SiH3Cl. Its barrier on the bare face is 1.83 eV. Made ten times faster both ways, it raises the growth a few cycles later from 0.0006 to 0.0084, the most of 39 tried that pile up no residue. Over the last 20 of 200 more cycles the mean growth is 0.0043 with that haste, and 0.00059 without."}}, "RPBE": {"outcomes": {"50 to 650 °C": "no growth of RuSi"}, "°C": [100, 150, 200, 250, 300, 350, 400], "Ru in a cycle": [0, 0, 0, 0, 0, 0, 0], "Si in a cycle": [0, 0, 0, 0, 0, 0, 0], "Ru from the precursor alone, with no sink for its carbon": [0, 0, 0, 0, 0, 0, 0], "Ru from the precursor alone, if its residues can form solids, and its carbon graphite, with no barrier": [0, 0, 0, 0, 0, 0, 0], "C left in broken ligands by its first dose": [0, 0, 0, 0, 0, 0, 0], "at_400_°C_where_the_cycles_give_no_growth": {"left_on_each_nm2": {"Si*": 14}}}, "rev-vdW-DF2, if every adsorbate crowds every other": {"50 to 100 °C": "no growth of RuSi", "125 to 375 °C": "no growth of RuSi, with solid SiO2 favoured", "400 to 650 °C": "no growth of RuSi"}, "rev-vdW-DF2, if a metal atom can join or leave the film with one halogen, as at a kink": {"50 to 75 °C": "no growth of RuSi, with solid SiO2 favoured", "100 to 250 °C": "no growth of RuSi, with solid C favoured", "275 °C": "no growth of RuSi, with solid SiO2 favoured", "300 to 650 °C": "no growth of RuSi, with solid SiC favoured"}}, "one_simulated_cycle": {"about": "Cycle 100 of rev-vdW-DF2's simulation at 400 °C, on each nm². Only the largest amounts are given.", "doses": [{"dose": "Ru(acac)2(CO)2", "gases_given_off_less_taken_up": {"H2(g)": 0.021, "CO(g)": 0.016}, "left_after_its_purge": {"Si*": 15, "C2*": 3.6, "O*": 1.0, "C*": 0.061}, "change_in_solids": {}}, {"dose": "SiH3Cl", "gases_given_off_less_taken_up": {"H2(g)": 0.021, "CO(g)": 0.017, "SiH3Cl(g)": -0.012}, "left_after_its_purge": {"Si*": 15, "C2*": 3.6, "O*": 1.0, "C*": 0.066}, "change_in_solids": {}}], "atoms_still_piling_up_in_each_cycle": {"C": 0.0069}}, "simulated_window_up_to_400_°C": {"rev-vdW-DF2": "none", "r²SCAN+rVV10": "none", "optB88-vdW": "none", "RPBE": "none", "agreement": "No functional has one.", "rev-vdW-DF2, if every adsorbate crowds every other": "none", "rev-vdW-DF2, if the steps whose tops weren't found have no barrier": "none", "rev-vdW-DF2, if a metal atom can join or leave the film with one halogen, as at a kink": "none"}}